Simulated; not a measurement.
{"series": "Dopants on 1% of the S sites of 2H-WS₂ (3.7×10²⁰ cm⁻³)", "what_changes": "the dopant", "about": "These values are gathered from the members' own records, and the series may have further members that aren't given here. A pair of members is compared in the methods that have both. The methods disagree on it if two put it in opposite orders, each by more than any stated margin, and it's otherwise too close to tell if one is within that margin. Signs are counted likewise. A percentage is null where the mean size is within the margin. Agreement between methods doesn't show that they're right.", "quantities": [{"quantity": "free electrons for each dopant, with holes negative", "methods_and_checks": ["Plane-wave PAW calculations in VASP 6.6.1 (our patched build) of ordered supercells with the undoped lattice, on r²SCAN's structures (with rVV10 in a layered host), with no spin–orbit coupling. Our own script unfolds their bands onto the host's."], "members": [{"member": "N", "note": "In r²SCAN, TASK and LAK it mixes so much with the band that its mass is rough.", "r²SCAN": -1.0, "TASK": -1.0, "LAK": -1.0}, {"member": "F", "note": "It lowers its site's symmetry to the point group m. Another site or form lies close, and the other methods might prefer it. In r²SCAN, TASK and LAK it has a moment. In r²SCAN a band edge isn't well defined. In TASK and LAK other states lie between the host's edges, so the cell's own gap is narrower.", "r²SCAN": 0.0, "TASK": 0.0, "LAK": 0.0}, {"member": "P", "r²SCAN": -1.0, "TASK": -1.0, "LAK": -1.0}, {"member": "Cl", "note": "It lowers its site's symmetry to the point group m. Another site or form lies close, and the other methods might prefer it. In r²SCAN, TASK and LAK it has a moment. In r²SCAN, TASK and LAK other states lie between the host's edges, so the cell's own gap is narrower.", "r²SCAN": 0.0, "TASK": 0.0, "LAK": 0.0}, {"member": "As", "r²SCAN": -1.0, "TASK": -1.0, "LAK": -1.0}, {"member": "Se", "r²SCAN": 0.0, "TASK": 0.0, "LAK": 0.0}, {"member": "Br", "note": "In TASK and LAK it has a moment. In r²SCAN, TASK and LAK its carriers are neither clearly free nor clearly bound. In r²SCAN, TASK and LAK a band edge isn't well defined."}, {"member": "Sb", "r²SCAN": -1.0, "TASK": -1.0, "LAK": -1.0}, {"member": "Te", "r²SCAN": 0.0, "TASK": 0.0, "LAK": 0.0}, {"member": "I", "note": "In TASK and LAK it has a moment. In r²SCAN, TASK and LAK its carriers are neither clearly free nor clearly bound. In r²SCAN, TASK and LAK a band edge isn't well defined."}], "agreement": {"margin": 0.15, "all methods": {"on_each_member's_sign": {"agree": 4, "disagree": 0, "too_close_to_tell": 4}, "on_each_pair's_order": {"agree": 16, "disagree": 0, "too_close_to_tell": 12}}, "TASK against r²SCAN": {"on_each_member's_sign": {"agree": 4, "disagree": 0, "too_close_to_tell": 4}, "on_each_pair's_order": {"agree": 16, "disagree": 0, "too_close_to_tell": 12}, "mean_difference": 0.0, "mean_absolute_difference_as_percent_of_the_mean_size": 0.0, "mean_absolute_difference_in_changes_between_members_as_percent_of_their_mean_size": 0.0}, "LAK against r²SCAN": {"on_each_member's_sign": {"agree": 4, "disagree": 0, "too_close_to_tell": 4}, "on_each_pair's_order": {"agree": 16, "disagree": 0, "too_close_to_tell": 12}, "mean_difference": 0.0, "mean_absolute_difference_as_percent_of_the_mean_size": 0.0, "mean_absolute_difference_in_changes_between_members_as_percent_of_their_mean_size": 0.0}}}, {"quantity": "the gap between the cell's own filled and empty bands, at the undoped lattice, in eV", "methods_and_checks": ["Plane-wave PAW calculations in VASP 6.6.1 (our patched build) of ordered supercells with the undoped lattice, on r²SCAN's structures (with rVV10 in a layered host), with no spin–orbit coupling. Our own script unfolds their bands onto the host's. It's over the k-points that were run, and counts the dopant's own bands. It's negative where they overlap, and isn't given where the carriers are clearly free or a band is partly filled."], "members": [{"member": "N", "note": "In r²SCAN, TASK and LAK it mixes so much with the band that its mass is rough."}, {"member": "F", "note": "It lowers its site's symmetry to the point group m. Another site or form lies close, and the other methods might prefer it. In r²SCAN, TASK and LAK it has a moment. In r²SCAN a band edge isn't well defined. In TASK and LAK other states lie between the host's edges, so the cell's own gap is narrower.", "r²SCAN": 0.772, "TASK": 1.011, "LAK": 1.019}, {"member": "Cl", "note": "It lowers its site's symmetry to the point group m. Another site or form lies close, and the other methods might prefer it. In r²SCAN, TASK and LAK it has a moment. In r²SCAN, TASK and LAK other states lie between the host's edges, so the cell's own gap is narrower.", "r²SCAN": 0.344, "TASK": 0.512, "LAK": 0.535}, {"member": "Se", "r²SCAN": 1.146, "TASK": 1.37, "LAK": 1.189}, {"member": "Br", "note": "In TASK and LAK it has a moment. In r²SCAN, TASK and LAK its carriers are neither clearly free nor clearly bound. In r²SCAN, TASK and LAK a band edge isn't well defined."}, {"member": "Te", "r²SCAN": 1.132, "TASK": 1.355, "LAK": 1.177}, {"member": "I", "note": "In TASK and LAK it has a moment. In r²SCAN, TASK and LAK its carriers are neither clearly free nor clearly bound. In r²SCAN, TASK and LAK a band edge isn't well defined."}], "agreement": {"margin": 0.01, "all methods": {"on_each_member's_sign": {"agree": 4, "disagree": 0}, "on_each_pair's_order": {"agree": 6, "disagree": 0}}, "TASK against r²SCAN": {"on_each_member's_sign": {"agree": 4, "disagree": 0}, "on_each_pair's_order": {"agree": 6, "disagree": 0}, "mean_difference": 0.214, "mean_absolute_difference_as_percent_of_the_mean_size": 25.2, "mean_absolute_difference_in_changes_between_members_as_percent_of_their_mean_size": 7.7}, "LAK against r²SCAN": {"on_each_member's_sign": {"agree": 4, "disagree": 0}, "on_each_pair's_order": {"agree": 6, "disagree": 0}, "mean_difference": 0.132, "mean_absolute_difference_as_percent_of_the_mean_size": 15.5, "mean_absolute_difference_in_changes_between_members_as_percent_of_their_mean_size": 27.4}}}, {"quantity": "the change in the gap between the host's band edges, at the undoped lattice, in eV", "methods_and_checks": ["Plane-wave PAW calculations in VASP 6.6.1 (our patched build) of ordered supercells with the undoped lattice, on r²SCAN's structures (with rVV10 in a layered host), with no spin–orbit coupling. Our own script unfolds their bands onto the host's. None of these functionals has the carriers' dynamical screening, which narrows a real doped crystal's gap, and only the hybrid has part of their exchange. The gap's narrowing by carriers missed our check: for Si in β-Ga₂O₃ and Zn in GaAs, HSE06 gave only about 12% of that inferred from measurements, and the meta-GGAs about 5%. For 11 isovalent dopants in tetrahedral hosts and In₂O₃, HSE06's change of gap, with the lattice free, always had the measured sign, and a median error of 0.02 eV, or 18% (15 to 34% in the meta-GGAs). It missed our check on the differences between one host's dopants. The array's shape matters. For 147 dopants in two shapes of cell, scaled to one concentration, r²SCAN's change of gap differed by a median of 0.012 eV (28% of it), and for one in ten by over 0.04 eV, or more than its own size. The edges are the host's own, at Γ and at 0.53 of the way from Γ to K, and each is the mean of any states that the dopant splits, at one k-point of the cell. Its own states, a split-off one or another valley may lie further into the gap."], "members": [{"member": "N", "note": "In r²SCAN, TASK and LAK it mixes so much with the band that its mass is rough.", "r²SCAN": -0.073, "TASK": -0.082, "LAK": -0.075}, {"member": "F", "note": "It lowers its site's symmetry to the point group m. Another site or form lies close, and the other methods might prefer it. In r²SCAN, TASK and LAK it has a moment. In r²SCAN a band edge isn't well defined. In TASK and LAK other states lie between the host's edges, so the cell's own gap is narrower.", "TASK": -0.016, "LAK": -0.015}, {"member": "P", "r²SCAN": -0.038, "TASK": -0.046, "LAK": -0.04}, {"member": "Cl", "note": "It lowers its site's symmetry to the point group m. Another site or form lies close, and the other methods might prefer it. In r²SCAN, TASK and LAK it has a moment. In r²SCAN, TASK and LAK other states lie between the host's edges, so the cell's own gap is narrower.", "r²SCAN": -0.023, "TASK": -0.029, "LAK": -0.019}, {"member": "As", "r²SCAN": -0.029, "TASK": -0.037, "LAK": -0.032}, {"member": "Se", "r²SCAN": -0.004, "TASK": -0.004, "LAK": -0.003}, {"member": "Br", "note": "In TASK and LAK it has a moment. In r²SCAN, TASK and LAK its carriers are neither clearly free nor clearly bound. In r²SCAN, TASK and LAK a band edge isn't well defined."}, {"member": "Sb", "r²SCAN": -0.037, "TASK": -0.047, "LAK": -0.044}, {"member": "Te", "r²SCAN": -0.018, "TASK": -0.02, "LAK": -0.016}, {"member": "I", "note": "In TASK and LAK it has a moment. In r²SCAN, TASK and LAK its carriers are neither clearly free nor clearly bound. In r²SCAN, TASK and LAK a band edge isn't well defined."}], "agreement": {"margin": 0.01, "all methods": {"on_each_member's_sign": {"agree": 7, "disagree": 0, "too_close_to_tell": 1}, "on_each_pair's_order": {"agree": 21, "disagree": 0, "too_close_to_tell": 7}}, "LAK against TASK": {"on_each_member's_sign": {"agree": 7, "disagree": 0, "too_close_to_tell": 1}, "on_each_pair's_order": {"agree": 21, "disagree": 0, "too_close_to_tell": 7}, "mean_difference": 0.00463, "mean_absolute_difference_as_percent_of_the_mean_size": 13.2, "mean_absolute_difference_in_changes_between_members_as_percent_of_their_mean_size": 13.1}, "r²SCAN against TASK": {"on_each_member's_sign": {"agree": 6, "disagree": 0, "too_close_to_tell": 1}, "on_each_pair's_order": {"agree": 16, "disagree": 0, "too_close_to_tell": 5}, "mean_difference": 0.00614, "mean_absolute_difference_as_percent_of_the_mean_size": 16.2, "mean_absolute_difference_in_changes_between_members_as_percent_of_their_mean_size": 15.1}}}, {"quantity": "the change in the gap once the lattice is free, in eV", "methods_and_checks": ["Plane-wave PAW calculations in VASP 6.6.1 (our patched build) of ordered supercells with the undoped lattice, on r²SCAN's structures (with rVV10 in a layered host), with no spin–orbit coupling. Our own script unfolds their bands onto the host's. None of these functionals has the carriers' dynamical screening, which narrows a real doped crystal's gap, and only the hybrid has part of their exchange. The gap's narrowing by carriers missed our check: for Si in β-Ga₂O₃ and Zn in GaAs, HSE06 gave only about 12% of that inferred from measurements, and the meta-GGAs about 5%. For 11 isovalent dopants in tetrahedral hosts and In₂O₃, HSE06's change of gap, with the lattice free, always had the measured sign, and a median error of 0.02 eV, or 18% (15 to 34% in the meta-GGAs). It missed our check on the differences between one host's dopants. The array's shape matters. For 147 dopants in two shapes of cell, scaled to one concentration, r²SCAN's change of gap differed by a median of 0.012 eV (28% of it), and for one in ten by over 0.04 eV, or more than its own size. The edges are the host's own, at Γ and at 0.53 of the way from Γ to K, and each is the mean of any states that the dopant splits, at one k-point of the cell. Its own states, a split-off one or another valley may lie further into the gap. To that is added the undoped host's change of gap, in r²SCAN+rVV10, under the strain that would free the doped cell."], "members": [{"member": "N", "note": "In r²SCAN, TASK and LAK it mixes so much with the band that its mass is rough.", "r²SCAN": -0.087, "TASK": -0.096, "LAK": -0.089}, {"member": "F", "note": "It lowers its site's symmetry to the point group m. Another site or form lies close, and the other methods might prefer it. In r²SCAN, TASK and LAK it has a moment. In r²SCAN a band edge isn't well defined. In TASK and LAK other states lie between the host's edges, so the cell's own gap is narrower.", "TASK": -0.016, "LAK": -0.016}, {"member": "P", "r²SCAN": -0.062, "TASK": -0.07, "LAK": -0.064}, {"member": "Cl", "note": "It lowers its site's symmetry to the point group m. Another site or form lies close, and the other methods might prefer it. In r²SCAN, TASK and LAK it has a moment. In r²SCAN, TASK and LAK other states lie between the host's edges, so the cell's own gap is narrower.", "r²SCAN": -0.02, "TASK": -0.025, "LAK": -0.015}, {"member": "As", "r²SCAN": -0.05, "TASK": -0.057, "LAK": -0.053}, {"member": "Se", "r²SCAN": 0.0, "TASK": 0.0, "LAK": 0.001}, {"member": "Br", "note": "In TASK and LAK it has a moment. In r²SCAN, TASK and LAK its carriers are neither clearly free nor clearly bound. In r²SCAN, TASK and LAK a band edge isn't well defined."}, {"member": "Sb", "r²SCAN": -0.041, "TASK": -0.051, "LAK": -0.048}, {"member": "Te", "r²SCAN": 0.002, "TASK": 0.001, "LAK": 0.004}, {"member": "I", "note": "In TASK and LAK it has a moment. In r²SCAN, TASK and LAK its carriers are neither clearly free nor clearly bound. In r²SCAN, TASK and LAK a band edge isn't well defined."}], "agreement": {"margin": 0.01, "all methods": {"on_each_member's_sign": {"agree": 6, "disagree": 0, "too_close_to_tell": 2}, "on_each_pair's_order": {"agree": 25, "disagree": 0, "too_close_to_tell": 3}}, "LAK against TASK": {"on_each_member's_sign": {"agree": 6, "disagree": 0, "too_close_to_tell": 2}, "on_each_pair's_order": {"agree": 25, "disagree": 0, "too_close_to_tell": 3}, "mean_difference": 0.00425, "mean_absolute_difference_as_percent_of_the_mean_size": 10.8, "mean_absolute_difference_in_changes_between_members_as_percent_of_their_mean_size": 9.3}, "r²SCAN against TASK": {"on_each_member's_sign": {"agree": 5, "disagree": 0, "too_close_to_tell": 2}, "on_each_pair's_order": {"agree": 19, "disagree": 0, "too_close_to_tell": 2}, "mean_difference": 0.00571, "mean_absolute_difference_as_percent_of_the_mean_size": 13.3, "mean_absolute_difference_in_changes_between_members_as_percent_of_their_mean_size": 10.6}}}, {"quantity": "the Fermi level's depth into the valence band, in eV", "methods_and_checks": ["Plane-wave PAW calculations in VASP 6.6.1 (our patched build) of ordered supercells with the undoped lattice, on r²SCAN's structures (with rVV10 in a layered host), with no spin–orbit coupling. Our own script unfolds their bands onto the host's. The rise of the absorption edge, or of the Fermi level over the valence edge, missed our check: for 10 donors in oxides and GaN, HSE06's was always above the measured one, by a median of 0.24 eV, or 82%, and the meta-GGAs' by 0.23 to 0.29 eV. It had the right order in 39 of the 41 pairs of one lab's samples that differ by over 0.05 eV. Between two shapes of cell, for 120 donors and acceptors in r²SCAN, the dopant's effect on the Fermi level differed by a median of 0.006 eV (2% of its depth), and for one in ten by over 0.04 eV (9%). Its effect on the mass differed by under 4% of the mass for nine in ten. "], "members": [{"member": "N", "note": "In r²SCAN, TASK and LAK it mixes so much with the band that its mass is rough.", "r²SCAN": 0.192, "TASK": 0.2, "LAK": 0.203}, {"member": "P", "r²SCAN": 0.244, "TASK": 0.253, "LAK": 0.254}, {"member": "As", "r²SCAN": 0.252, "TASK": 0.262, "LAK": 0.26}, {"member": "Sb", "r²SCAN": 0.248, "TASK": 0.258, "LAK": 0.255}], "agreement": {"margin": 0.03, "all methods": {"on_each_member's_sign": {"agree": 4, "disagree": 0}, "on_each_pair's_order": {"agree": 3, "disagree": 0, "too_close_to_tell": 3}}, "TASK against r²SCAN": {"on_each_member's_sign": {"agree": 4, "disagree": 0}, "on_each_pair's_order": {"agree": 3, "disagree": 0, "too_close_to_tell": 3}, "mean_difference": 0.00925, "mean_absolute_difference_as_percent_of_the_mean_size": 4.0, "mean_absolute_difference_in_changes_between_members_as_percent_of_their_mean_size": 3.8}, "LAK against r²SCAN": {"on_each_member's_sign": {"agree": 4, "disagree": 0}, "on_each_pair's_order": {"agree": 3, "disagree": 0, "too_close_to_tell": 3}, "mean_difference": 0.009, "mean_absolute_difference_as_percent_of_the_mean_size": 3.8, "mean_absolute_difference_in_changes_between_members_as_percent_of_their_mean_size": 7.6}}}, {"quantity": "the holes' optical mass, in free electron masses", "methods_and_checks": ["Plane-wave PAW calculations in VASP 6.6.1 (our patched build) of ordered supercells with the undoped lattice, on r²SCAN's structures (with rVV10 in a layered host), with no spin–orbit coupling. Our own script unfolds their bands onto the host's. The masses missed our check against measured plasma energies: for 10 pairs of host and dopant, HSE06's median error was 32%, and the meta-GGAs' 19 to 34%. In HSE06, Mo in In₂O₃ got no mass, and counts as a miss. P in Ge was within 1%, Sn in In₂O₃ about 10% too light, C in GaAs 45% too heavy, and Nb in SrTiO₃ 65% too light. Two labs' masses for Al in ZnO themselves differ by a factor of 1.8. Between two shapes of cell, for 120 donors and acceptors in r²SCAN, the dopant's effect on the Fermi level differed by a median of 0.006 eV (2% of its depth), and for one in ten by over 0.04 eV (9%). Its effect on the mass differed by under 4% of the mass for nine in ten."], "members": [{"member": "N", "note": "In r²SCAN, TASK and LAK it mixes so much with the band that its mass is rough.", "r²SCAN": 0.859, "TASK": 0.805, "LAK": 0.818}, {"member": "P", "r²SCAN": 0.735, "TASK": 0.703, "LAK": 0.71}, {"member": "As", "r²SCAN": 0.726, "TASK": 0.692, "LAK": 0.703}, {"member": "Sb", "r²SCAN": 0.76, "TASK": 0.724, "LAK": 0.736}], "agreement": {"margin": 0.06, "all methods": {"on_each_member's_sign": {"agree": 4, "disagree": 0}, "on_each_pair's_order": {"agree": 3, "disagree": 0, "too_close_to_tell": 3}}, "TASK against r²SCAN": {"on_each_member's_sign": {"agree": 4, "disagree": 0}, "on_each_pair's_order": {"agree": 3, "disagree": 0, "too_close_to_tell": 3}, "mean_difference": -0.039, "mean_absolute_difference_as_percent_of_the_mean_size": 5.1, "mean_absolute_difference_in_changes_between_members_as_percent_of_their_mean_size": 16.0}, "LAK against r²SCAN": {"on_each_member's_sign": {"agree": 4, "disagree": 0}, "on_each_pair's_order": {"agree": 3, "disagree": 0, "too_close_to_tell": 3}, "mean_difference": -0.0283, "mean_absolute_difference_as_percent_of_the_mean_size": 3.7, "mean_absolute_difference_in_changes_between_members_as_percent_of_their_mean_size": 13.0}}}, {"quantity": "the holes' optical mass over that of the undoped host's rigid bands with as many, less one, in %", "methods_and_checks": ["Plane-wave PAW calculations in VASP 6.6.1 (our patched build) of ordered supercells with the undoped lattice, on r²SCAN's structures (with rVV10 in a layered host), with no spin–orbit coupling. Our own script unfolds their bands onto the host's. Between two shapes of cell, for 120 donors and acceptors in r²SCAN, the dopant's effect on the Fermi level differed by a median of 0.006 eV (2% of its depth), and for one in ten by over 0.04 eV (9%). Its effect on the mass differed by under 4% of the mass for nine in ten."], "members": [{"member": "N", "note": "In r²SCAN, TASK and LAK it mixes so much with the band that its mass is rough.", "r²SCAN": 22.0, "TASK": 19.0, "LAK": 19.0}, {"member": "P", "r²SCAN": 4.0, "TASK": 3.0, "LAK": 3.0}, {"member": "As", "r²SCAN": 3.0, "TASK": 2.0, "LAK": 2.0}, {"member": "Sb", "r²SCAN": 8.0, "TASK": 7.0, "LAK": 7.0}], "agreement": {"margin": 8.0, "all methods": {"on_each_member's_sign": {"agree": 1, "disagree": 0, "too_close_to_tell": 3}, "on_each_pair's_order": {"agree": 3, "disagree": 0, "too_close_to_tell": 3}}, "TASK against r²SCAN": {"on_each_member's_sign": {"agree": 1, "disagree": 0, "too_close_to_tell": 3}, "on_each_pair's_order": {"agree": 3, "disagree": 0, "too_close_to_tell": 3}, "mean_difference": -1.5, "mean_absolute_difference_as_percent_of_the_mean_size": 16.2, "mean_absolute_difference_in_changes_between_members_as_percent_of_their_mean_size": 9.8}, "LAK against r²SCAN": {"on_each_member's_sign": {"agree": 1, "disagree": 0, "too_close_to_tell": 3}, "on_each_pair's_order": {"agree": 3, "disagree": 0, "too_close_to_tell": 3}, "mean_difference": -1.5, "mean_absolute_difference_as_percent_of_the_mean_size": 16.2, "mean_absolute_difference_in_changes_between_members_as_percent_of_their_mean_size": 9.8}}}, {"quantity": "the lattice's mean linear strain over the dopants' density, in Å³", "methods_and_checks": ["r²SCAN+rVV10 in VASP 6.6.1 (our patched build): the stress of an ordered supercell, relaxed at the undoped lattice, over the host's stiffness. Against measured lattices, for 17 dopants in Si, Ge, diamond, GaAs, GaSb and two oxides, the median error in the strain over the dopants' density was 0.25 Å³, or 9%, with every sign right, which passed our check. In those oxides, Nb's in SrTiO₃ was 1% too large, and Sn's in In₂O₃ 37% too small. It has no layered host."], "members": [{"member": "N", "note": "In r²SCAN, TASK and LAK it mixes so much with the band that its mass is rough.", "r²SCAN+rVV10": -3.23}, {"member": "F", "note": "It lowers its site's symmetry to the point group m. Another site or form lies close, and the other methods might prefer it. In r²SCAN, TASK and LAK it has a moment. In r²SCAN a band edge isn't well defined. In TASK and LAK other states lie between the host's edges, so the cell's own gap is narrower.", "r²SCAN+rVV10": -1.12}, {"member": "P", "r²SCAN+rVV10": -2.38}, {"member": "Cl", "note": "It lowers its site's symmetry to the point group m. Another site or form lies close, and the other methods might prefer it. In r²SCAN, TASK and LAK it has a moment. In r²SCAN, TASK and LAK other states lie between the host's edges, so the cell's own gap is narrower.", "r²SCAN+rVV10": 0.9}, {"member": "As", "r²SCAN+rVV10": -1.25}, {"member": "Se", "r²SCAN+rVV10": 1.48}, {"member": "Br", "note": "In TASK and LAK it has a moment. In r²SCAN, TASK and LAK its carriers are neither clearly free nor clearly bound. In r²SCAN, TASK and LAK a band edge isn't well defined.", "r²SCAN+rVV10": 0.81}, {"member": "Sb", "r²SCAN+rVV10": 2.47}, {"member": "Te", "r²SCAN+rVV10": 5.35}, {"member": "I", "note": "In TASK and LAK it has a moment. In r²SCAN, TASK and LAK its carriers are neither clearly free nor clearly bound. In r²SCAN, TASK and LAK a band edge isn't well defined.", "r²SCAN+rVV10": 4.87}]}, {"quantity": "the strain across c over the dopants' density, in Å³", "methods_and_checks": ["r²SCAN+rVV10 in VASP 6.6.1 (our patched build): the stress of an ordered supercell, relaxed at the undoped lattice, over the host's stiffness. Against measured lattices, for 17 dopants in Si, Ge, diamond, GaAs, GaSb and two oxides, the median error in the strain over the dopants' density was 0.25 Å³, or 9%, with every sign right, which passed our check. In those oxides, Nb's in SrTiO₃ was 1% too large, and Sn's in In₂O₃ 37% too small. It has no layered host."], "members": [{"member": "N", "note": "In r²SCAN, TASK and LAK it mixes so much with the band that its mass is rough.", "r²SCAN+rVV10": -1.12}, {"member": "F", "note": "It lowers its site's symmetry to the point group m. Another site or form lies close, and the other methods might prefer it. In r²SCAN, TASK and LAK it has a moment. In r²SCAN a band edge isn't well defined. In TASK and LAK other states lie between the host's edges, so the cell's own gap is narrower.", "r²SCAN+rVV10": -1.35}, {"member": "P", "r²SCAN+rVV10": 2.46}, {"member": "Cl", "note": "It lowers its site's symmetry to the point group m. Another site or form lies close, and the other methods might prefer it. In r²SCAN, TASK and LAK it has a moment. In r²SCAN, TASK and LAK other states lie between the host's edges, so the cell's own gap is narrower.", "r²SCAN+rVV10": 0.39}, {"member": "As", "r²SCAN+rVV10": 3.15}, {"member": "Se", "r²SCAN+rVV10": 1.01}, {"member": "Br", "note": "In TASK and LAK it has a moment. In r²SCAN, TASK and LAK its carriers are neither clearly free nor clearly bound. In r²SCAN, TASK and LAK a band edge isn't well defined.", "r²SCAN+rVV10": 0.16}, {"member": "Sb", "r²SCAN+rVV10": 4.3}, {"member": "Te", "r²SCAN+rVV10": 2.48}, {"member": "I", "note": "In TASK and LAK it has a moment. In r²SCAN, TASK and LAK its carriers are neither clearly free nor clearly bound. In r²SCAN, TASK and LAK a band edge isn't well defined.", "r²SCAN+rVV10": 1.51}]}, {"quantity": "the strain along c over the dopants' density, in Å³", "methods_and_checks": ["r²SCAN+rVV10 in VASP 6.6.1 (our patched build): the stress of an ordered supercell, relaxed at the undoped lattice, over the host's stiffness. Against measured lattices, for 17 dopants in Si, Ge, diamond, GaAs, GaSb and two oxides, the median error in the strain over the dopants' density was 0.25 Å³, or 9%, with every sign right, which passed our check. In those oxides, Nb's in SrTiO₃ was 1% too large, and Sn's in In₂O₃ 37% too small. It has no layered host."], "members": [{"member": "N", "note": "In r²SCAN, TASK and LAK it mixes so much with the band that its mass is rough.", "r²SCAN+rVV10": -7.44}, {"member": "F", "note": "It lowers its site's symmetry to the point group m. Another site or form lies close, and the other methods might prefer it. In r²SCAN, TASK and LAK it has a moment. In r²SCAN a band edge isn't well defined. In TASK and LAK other states lie between the host's edges, so the cell's own gap is narrower.", "r²SCAN+rVV10": -0.66}, {"member": "P", "r²SCAN+rVV10": -12.06}, {"member": "Cl", "note": "It lowers its site's symmetry to the point group m. Another site or form lies close, and the other methods might prefer it. In r²SCAN, TASK and LAK it has a moment. In r²SCAN, TASK and LAK other states lie between the host's edges, so the cell's own gap is narrower.", "r²SCAN+rVV10": 1.92}, {"member": "As", "r²SCAN+rVV10": -10.04}, {"member": "Se", "r²SCAN+rVV10": 2.44}, {"member": "Br", "note": "In TASK and LAK it has a moment. In r²SCAN, TASK and LAK its carriers are neither clearly free nor clearly bound. In r²SCAN, TASK and LAK a band edge isn't well defined.", "r²SCAN+rVV10": 2.1}, {"member": "Sb", "r²SCAN+rVV10": -1.18}, {"member": "Te", "r²SCAN+rVV10": 11.08}, {"member": "I", "note": "In TASK and LAK it has a moment. In r²SCAN, TASK and LAK its carriers are neither clearly free nor clearly bound. In r²SCAN, TASK and LAK a band edge isn't well defined.", "r²SCAN+rVV10": 11.58}]}, {"quantity": "the scattering potential for holes, in eV Å³", "methods_and_checks": ["Plane-wave PAW calculations in VASP 6.6.1 (our patched build) of ordered supercells with the undoped lattice, on r²SCAN's structures (with rVV10 in a layered host), with no spin–orbit coupling. Our own script unfolds their bands onto the host's. The array folds host states near the valence edge onto each other, and the dopant's self-consistent potential mixes them. The scattering potential is the root-mean-square matrix element between those that first become nearly level, about 0.34 eV from the edge and 0.46 Å⁻¹ apart, times the cell's volume. Where a second band is nearly level at the same wavevector, the mean includes the element with it too, which may be zero by symmetry. In the Born approximation the rate of scattering between them goes as its square. It isn't a mobility, and says nothing of scattering between other states. It's left out where the dopant mixes them strongly with further levels. It hasn't been checked against measurements."], "members": [{"member": "P", "r²SCAN": 140.0, "TASK": 150.0, "LAK": 130.0}, {"member": "As", "r²SCAN": 93.0, "TASK": 97.0, "LAK": 94.0}, {"member": "Sb", "LAK": 73.0}], "agreement": {"margin": 10.0, "all methods": {"on_each_member's_sign": {"agree": 2, "disagree": 0}, "on_each_pair's_order": {"agree": 1, "disagree": 0}}, "r²SCAN against LAK": {"on_each_member's_sign": {"agree": 2, "disagree": 0}, "on_each_pair's_order": {"agree": 1, "disagree": 0}, "mean_difference": 4.5, "mean_absolute_difference_as_percent_of_the_mean_size": 4.9, "mean_absolute_difference_in_changes_between_members_as_percent_of_their_mean_size": 30.6}, "TASK against LAK": {"on_each_member's_sign": {"agree": 2, "disagree": 0}, "on_each_pair's_order": {"agree": 1, "disagree": 0}, "mean_difference": 11.5, "mean_absolute_difference_as_percent_of_the_mean_size": 10.3, "mean_absolute_difference_in_changes_between_members_as_percent_of_their_mean_size": 47.2}}}, {"quantity": "the scattering potential for electrons, in eV Å³", "methods_and_checks": ["Plane-wave PAW calculations in VASP 6.6.1 (our patched build) of ordered supercells with the undoped lattice, on r²SCAN's structures (with rVV10 in a layered host), with no spin–orbit coupling. Our own script unfolds their bands onto the host's. The array folds host states near the conduction edge onto each other, and the dopant's self-consistent potential mixes them. The scattering potential is the root-mean-square matrix element between those that first become nearly level, about 0.02 eV from the edge and 0.79 Å⁻¹ apart, times the cell's volume. Where a second band is nearly level at the same wavevector, the mean includes the element with it too, which may be zero by symmetry. In the Born approximation the rate of scattering between them goes as its square. It isn't a mobility, and says nothing of scattering between other states. It's left out where the dopant mixes them strongly with further levels. It hasn't been checked against measurements."], "members": [{"member": "Cl", "note": "It lowers its site's symmetry to the point group m. Another site or form lies close, and the other methods might prefer it. In r²SCAN, TASK and LAK it has a moment. In r²SCAN, TASK and LAK other states lie between the host's edges, so the cell's own gap is narrower.", "r²SCAN": 47.0, "TASK": 51.0, "LAK": 41.0}, {"member": "Te", "r²SCAN": 2.0, "LAK": 4.0}], "agreement": {"margin": 10.0, "all methods": {"on_each_member's_sign": {"agree": 1, "disagree": 0, "too_close_to_tell": 1}, "on_each_pair's_order": {"agree": 1, "disagree": 0}}, "LAK against r²SCAN": {"on_each_member's_sign": {"agree": 1, "disagree": 0, "too_close_to_tell": 1}, "on_each_pair's_order": {"agree": 1, "disagree": 0}, "mean_difference": -2.0, "mean_absolute_difference_as_percent_of_the_mean_size": 16.3, "mean_absolute_difference_in_changes_between_members_as_percent_of_their_mean_size": 17.8}}}]}